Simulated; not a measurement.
{"material": "amorphous Sb₁₇As₁₁Se₆₁S₁₁", "nominal_atomic_percent": {"As": 11.0, "S": 11.0, "Sb": 17.0, "Se": 61.0}, "how_its_cells_were_made": "A learned potential (a NEP) cooled 6 melts of about 100 atoms (starting temperature 1200 K) at 0.7 K/ps, under 0.3 GPa, and another, PET-MAD, annealed them. VASP, in r²SCAN+rVV10 without spin, then relaxed each glass's atoms and volume at 0 K. The melts were cooled under a load, which was chosen to bring six trial glasses near their measured densities. So fast a quench leaves more disorder than a real glass has, and the composition may really crystallise or unmix.", "cell": "Number 6 of 6. One cell's values scatter about the glass's.", "atoms_in_the_cell": {"As": 11, "S": 11, "Sb": 17, "Se": 61}, "structure": {"method": "A learned potential's quench, last relaxed in r²SCAN+rVV10 by our DFT code.", "cubic_cell_side_angstrom": 14.274, "positions_angstrom": {"As": [[12.87, 4.28, 14.17], [3.37, 0.46, 6.04], [6.13, 9.45, 5.47], [8.93, 7.51, 2.89], [10.96, 1.98, 6.91], [3.54, 8.41, 3.2], [3.07, 2.31, 13.12], [8.03, 13.69, 9.41], [4.3, 8.63, 11.96], [10.82, 10.45, 11.16], [10.82, 1.45, 0.43]], "S": [[1.07, 11.98, 11.48], [1.86, 9.42, 13.71], [2.95, 10.48, 2.45], [1.51, 2.92, 4.48], [2.9, 1.11, 0.74], [7.05, 4.81, 8.19], [2.76, 8.29, 10.37], [7.33, 14.02, 11.55], [8.84, 12.73, 3.17], [12.99, 1.37, 5.92], [7.15, 5.92, 13.86]], "Sb": [[5.86, 5.09, 11.67], [4.9, 11.77, 7.84], [0.72, 9.14, 11.59], [14.13, 7.17, 3.29], [2.31, 11.86, 13.7], [13.96, 14.14, 7.64], [0.69, 10.74, 3.6], [9.27, 4.76, 0.67], [10.22, 9.93, 5.51], [5.54, 7.06, 8.03], [11.17, 12.43, 2.44], [0.63, 3.54, 6.75], [0.5, 1.4, 1.28], [12.96, 13.0, 13.03], [5.19, 5.63, 1.06], [5.58, 1.38, 10.85], [8.88, 2.02, 4.05]], "Se": [[5.31, 3.53, 8.19], [1.53, 0.72, 4.45], [10.73, 7.55, 4.48], [3.8, 4.54, 9.64], [0.55, 4.83, 11.29], [5.83, 6.06, 5.38], [6.45, 2.04, 5.03], [5.93, 0.05, 8.28], [0.69, 4.06, 1.02], [5.49, 2.56, 13.34], [14.01, 6.6, 8.05], [13.55, 9.33, 1.97], [11.61, 0.74, 2.65], [0.7, 6.61, 12.93], [11.83, 10.28, 13.26], [8.48, 2.15, 0.58], [6.24, 7.73, 10.74], [3.04, 11.76, 10.01], [3.24, 0.49, 11.51], [2.86, 12.4, 6.32], [4.65, 11.18, 11.56], [6.7, 11.76, 5.98], [0.86, 8.66, 5.17], [10.45, 7.73, 8.68], [9.8, 2.67, 9.56], [10.24, 3.75, 5.47], [11.51, 12.95, 8.04], [2.36, 1.48, 7.93], [10.44, 13.51, 13.83], [6.05, 13.59, 0.43], [10.06, 7.33, 0.76], [13.68, 1.61, 9.6], [5.15, 1.71, 3.08], [4.16, 4.5, 5.56], [8.11, 10.42, 0.54], [11.35, 8.1, 10.78], [8.08, 5.19, 3.01], [2.42, 5.61, 6.68], [8.44, 10.65, 11.51], [12.11, 11.65, 4.87], [9.54, 0.34, 5.97], [13.89, 1.31, 13.14], [8.96, 2.69, 11.83], [8.32, 10.58, 2.89], [5.38, 8.14, 1.61], [11.59, 1.48, 10.65], [12.99, 5.49, 6.26], [10.04, 4.75, 12.37], [4.13, 9.28, 6.8], [12.84, 6.76, 14.03], [7.94, 11.2, 9.29], [7.6, 8.38, 7.11], [2.18, 6.76, 2.09], [3.8, 5.79, 13.07], [11.18, 13.09, 10.31], [11.56, 4.13, 1.89], [5.24, 13.67, 2.72], [13.07, 5.36, 9.89], [11.75, 9.34, 7.51], [0.14, 12.54, 0.91], [5.94, 11.26, 0.3]]}}, "density": {"method": "The volume that VASP's r²SCAN+rVV10 gave after the learned potential's quench.", "known_error": "It was about 4% under the measured density in 32 chalcogenide glasses and films.", "g_per_cm3": 4.6}, "thermal_conductivity": {"method": "Calculated by the harmonic theory of Allen and Feldman, in r²SCAN+rVV10 without spin, by our plane-wave PAW DFT code. That relaxed the cell's atoms again at its volume, to 0.003 eV/Å, and found its force constants by perturbation theory, at 300 eV and Γ. They were interpolated to 4×4×4 wavevectors, with the long-ranged forces of the Born charges. A mode's diffusivity sums its couplings to the others by the heat flux, and we gave that sum's delta function a Gaussian's standard deviation of 0.37 meV, which is four spacings of the lower half of the modes. The modes have Bose–Einstein statistics, and the structure is frozen at every temperature. Anharmonicity, the long free paths of sound waves, any electrons' heat and a film's interfaces are left out.", "known_error": "It usually reads low, and it failed its check on changes. For about 35 chalcogenide glasses and films at room temperature, it gave a median of about 0.75 of the measured value, and 0.6 to 1.15 for eight in ten. Most bulk selenides read about 0.7, as did Ge₂Sb₂Te₅, the best-measured film, while one laboratory's films and two Te-rich glasses mostly read high. It followed the changes among bulk Ge–Ga–Se glasses, but among like tellurides it did worse than assuming none. Other temperatures are unchecked, and many such glasses soften or crystallise below 600 K.", "at_300_k_w_per_m_k": 0.152, "along_x_y_and_z_at_300_k_w_per_m_k": [0.156, 0.169, 0.131], "by_temperature_w_per_m_k": {"100 K": 0.139, "150 K": 0.147, "200 K": 0.15, "250 K": 0.151, "300 K": 0.152, "400 K": 0.153, "500 K": 0.153, "600 K": 0.154}}, "run_times": ["r²SCAN+rVV10 relaxation, perturbation theory with a field and Allen–Feldman sums in our DFT code (100 atoms): 994 s on 16 vCPUs (AMD EPYC)."]}